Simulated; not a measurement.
{"formula": "RbK2TcO4", "space_group": "I-42m", "property": "refractive index and optical absorption", "method": {"name": "r²SCAN by independent particles, moved to HSE06's gap, without excitons, local fields, phonons or spin–orbit coupling", "program": "dft", "known_error": "In our tests on 54 crystals with direct gaps over 1.2 eV, it missed the refractive index measured below the gap by 3% on average, while Abbe numbers were about a quarter too high, and absorption near the edge was often only half the measured."}, "notes": ["The onsets share the error of HSE06's gap. In our tests on 25 oxides of early transition metals to which it gave 2 to 4 eV, HSE06 missed the measured gap, mostly an edge of absorption, by 0.4 eV on average, and was usually too wide.", "Coordinates of k are in the reciprocal axes of the conventional cell."], "values": {"refractive_index_at_long_wavelengths": 1.85, "electronic_permittivity": 3.43, "refractive_index_at_589_nm": 1.92, "refractive_index_at_589_nm_by_polarisation": {"across c": 1.97, "along c": 1.82}, "birefringence_at_long_wavelengths": 0.133, "birefringence_at_589_nm": 0.15, "abbe_number": null, "onset_of_direct_absorption_at_1_per_μm_eV": 2.54, "onset_above_band_gap_eV": 0.45, "onset_of_direct_absorption_at_10_per_μm_eV": 2.87, "direct_absorption_at_589_nm_per_μm": 0, "efficiency_of_an_ideal_solar_cell_0.5_μm_thick_by_direct_absorption_percent": 6.2}, "structure": {"cell": {"a": 6.339, "c": 7.641}, "sites": [["Rb", "2a", 0, 0, 0], ["K", "4d", 0, 0.5, 0.25], ["Tc", "2b", 0, 0, 0.5], ["O", "8i", 0.1903, 0.1903, 0.4208]], "relaxed_in": "r²SCAN", "starting_structure": "a calculated one from the Alexandria database"}, "ground_state": {"method": "r²SCAN", "program": "dft", "energy_above_hull_meV_per_atom": 10, "magnetic_order": "none"}, "notes_on_the_results": {"notes": ["Every transition is moved up by 1.19 eV, which makes the least direct gap 2.42 eV, as in HSE06. The band gap in HSE06 is 2.08 eV, and without phonons nothing is absorbed between the two.", "The transition across r²SCAN's least direct gap, at a point near k = (0, 0, 0.22), is forbidden or nearly so: its Kane energy 2|p|²/m is under 0.01 eV. The first transition at that point whose mean Kane energy is 1 eV or more lies 2.88 eV higher.", "Some polarisation reaches 1 per μm at 2.53 eV, and at 2.77 eV all of them do, a spread of 0.25 eV. By axis, it is first reached at 2.53 eV across c and 2.77 eV along c. In between, the strongest absorption falls back to 0.01 per μm, at 2.72 eV.", "Up to 9 eV, the mean ε₂, smoothed by 0.1 eV, has peaks of 0.93 at 2.9 eV, 5.3 at 5.4 eV, 6.6 at 6.9 eV and 3.4 at 8.4 eV.", "The mean index rises by 0.1098 from 656 to 486 nm, for an Abbe number of 8.4, which doesn't count, since the crystal absorbs at or near those wavelengths.", "Sunlight (AM1.5G) offers 12.8 mA/cm² above the band gap of 2.08 eV, of which a film 500 nm thick on a mirror, with no reflection at its front, absorbs 3.9 by direct transitions. With only the radiative loss of a perfect absorber with that gap, a film's efficiency would be 6.2%. With so indirect a gap a real film also absorbs with a phonon's help, as silicon does, and could be far more efficient.", "The remaining notes are on the crystal's structure and ground state.", "At its size, the gap in r²SCAN is typically 20 to 40% too narrow, by our tests, and can be under half the real one."]}, "run_times": {"this_property": ["HSE06 single point with band energies (8 atoms, 5×5×5 k-mesh, bands at 6 k-points): 23 s on 16 vCPUs (Intel Xeon).", "r²SCAN single point with independent-particle optics (8 atoms, 192 k-points, 48-point k-mesh for the optics, 69 bands, k·p interpolation between the k-points): 51 s on 4 vCPUs (Intel Xeon).", "r²SCAN single point with independent-particle optics (8 atoms, 192 k-points, 1 k-point for the optics, 17 empty bands): 29 s on 4 vCPUs (Intel Xeon).", "Together these used 11 vCPU-minutes."]}}